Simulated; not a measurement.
{"material": "amorphous SiO₂/largely crystalline HfO₂ with an oxide layer of 75% Mg and 25% V", "family": "dipole layers between amorphous silica and largely crystalline hafnia", "design": {"dopant": "V", "codopant": "Mg", "share": 75}, "added_cations_1e14_per_cm2": {"Mg": 5.44, "V": 1.81}, "method": "Learned potentials made this structure. NEP89 quenched the two films, and PET-MAD relaxed them, and then, with every mass set to 25 u, melted the middle of the stack at 5000 K, held it at 3200 K for 4.5 ps, cooled it to 1400 K in 9 ps and then to 100 K, and relaxed it. r²SCAN at 500 eV (PAW, Γ point, dipole correction) then relaxed it for up to 12 steps, towards 0.12 eV/Å. Atoms tagged 0 stayed where the potentials put them, and those tagged 2 moved as one body. The undoped stacks' and crystalline oxides' values were calculated beforehand in the DFT code, with the same PAW files. A threshold shift is the vacuum step of a blank, which is the same stack with a layer of HfO₂, less this stack's.", "check_against_measurements": "This method missed its check: for six elements, differences between mean shifts were 0.32 V off, where 0.25 was allowed and predicting no change gives 0.44. That supports a large change's direction, and not its size. The other quantities are unchecked. No measured shift was compared for V.", "limits": "There is no silicon channel, gate metal or fixed charge, and the layer was put at the interface by hand. The potentials have no explicit long-range electrostatics. PET-MAD's energies favour large dipoles more than r²SCAN's do, so it probably exaggerates differences between layers. The slab's free faces can set its gap. The melt's height is fixed by an assumed volume for each oxide, which the added thickness mostly repeats.", "note": "This is one small glass. Its step scatters from glass to glass by 0.6 to 1.2 V, depending on the layer, so only the mean of many is a prediction. A state's shares are as the DFT code divides it among the atoms, and another division would give other shares.", "zero_of_the_shifts": "The blank only adds HfO₂ to HfO₂, which should shift nothing, yet its vacuum step lies 0.26 ± 0.05 V from that of the stack with no layer, for an unknown cause. So the zero of these shifts is unsure by about that much, and those from the blank were mostly more negative than the measured ones.", "threshold_shift_of_all_cells_V": {"mean": -0.298, "standard_error": 0.081, "cells": 127, "mean_from_the_stack_with_no_layer": -0.029}, "r2SCAN": {"vacuum_step_hafnia_less_silica_eV": -0.105, "slab_gap_eV": 2.164, "highest_filled_state_shares": {"Si": 0.04, "O": 0.94, "Hf": 0.01, "Mg": 0.01, "V": 0.0}, "lowest_empty_state_shares": {"Si": 0.0, "O": 0.24, "Hf": 0.02, "Mg": 0.01, "V": 0.72}, "threshold_shift_V": -1.291, "largest_force_left_eV_per_angstrom": 0.486, "dopants": {"Mg": {"effective_coordination_number": 4.14, "oxygen_bond_angstrom": 2.035, "share_of_its_oxygens_on_Si": 0.63, "share_of_its_oxygens_on_Hf": 0.58}, "V": {"effective_coordination_number": 3.72, "oxygen_bond_angstrom": 1.748, "share_of_its_oxygens_on_Si": 0.0, "share_of_its_oxygens_on_Hf": 1.0}}, "Si_O_Si_bridges": 41, "oxygens_on_one_Si": 14, "O_O_bonds": 0}, "structure_from_the_learned_potentials": {"cell_angstrom": [10.5, 10.5, 28.0], "elements": "Si O O Si O O O O O O O O O O Si O O O O Si O Si O Si O O O Si O O Si O Si Si O O O O O Si O O Si Si Si Si Si O O O O O O Si Si O O O Si Si Si Si O O O O O O Si Si O O O O Hf O O Hf Hf O O Hf O O O O O Hf Hf O O Hf Hf O O Hf O O O O O Hf O O O Hf Hf Hf O O Hf O O O Hf O O O O O O O O Hf O Hf Hf Hf Hf O O O O O O O O Hf Hf Hf Hf O O O O Mg Mg O O Mg O Mg V Mg O O O O Mg O O O V", "tags": "1001111100110100100000001010110110011001000101000001100100111100111110012212212222211111122211212111212122211212122211221122112121112212122211111111111111111111111", "positions_angstrom": [[4.678, 5.101, 9.551], [6.033, 1.217, 6.14], [3.886, 8.082, 8.456], [5.93, 6.91, 11.906], [1.016, 3.266, 10.181], [1.504, 5.72, 11.325], [10.367, 0.831, 9.381], [5.329, 9.444, 10.215], [4.447, 2.524, 7.866], [1.002, 2.716, 5.103], [6.523, 5.917, 13.04], [8.118, 9.913, 10.036], [8.086, 0.843, 7.826], [1.576, 7.88, 9.68], [3.244, 1.565, 8.396], [6.092, 9.52, 7.672], [8.974, 10.381, 15.837], [9.304, 9.105, 7.875], [6.905, 5.936, 5.868], [1.547, 9.244, 5.707], [5.449, 5.414, 8.119], [9.769, 4.477, 8.336], [0.288, 3.91, 7.236], [2.596, 6.413, 5.83], [9.74, 3.48, 12.123], [10.462, 9.365, 5.428], [7.176, 7.773, 11.356], [6.982, 0.121, 6.842], [7.299, 3.415, 11.541], [8.644, 5.658, 11.088], [2.14, 1.703, 5.718], [8.845, 1.519, 13.638], [5.898, 2.681, 11.104], [4.805, 9.402, 8.643], [7.857, 9.764, 5.774], [8.96, 3.594, 9.44], [2.08, 8.006, 12.33], [8.753, 5.523, 7.646], [1.642, 5.239, 5.232], [1.543, 4.789, 10.011], [5.622, 3.816, 5.967], [9.032, 7.354, 5.811], [8.516, 5.862, 6.082], [6.682, 10.317, 10.802], [4.952, 2.414, 6.316], [1.03, 1.644, 10.308], [9.152, 8.893, 6.239], [4.192, 6.049, 5.81], [2.104, 0.169, 5.166], [2.278, 7.878, 5.125], [9.487, 4.816, 5.22], [3.052, 4.914, 9.389], [2.59, 1.458, 9.851], [5.515, 5.344, 6.483], [2.284, 7.912, 8.207], [5.199, 3.682, 10.067], [2.138, 6.531, 7.385], [2.01, 1.713, 7.354], [9.066, 0.0, 8.82], [1.178, 7.326, 11.215], [1.842, 0.493, 13.048], [8.703, 4.079, 11.019], [3.814, 0.082, 8.234], [1.738, 9.137, 7.31], [0.318, 5.445, 9.148], [0.933, 1.07, 11.792], [5.043, 6.236, 10.676], [10.16, 7.746, 11.642], [9.357, 3.043, 13.66], [0.465, 4.179, 5.645], [3.65, 2.209, 5.368], [6.235, 1.312, 10.284], [7.281, 10.103, 22.83], [2.033, 3.092, 22.848], [1.766, 8.313, 18.528], [2.033, 10.096, 22.836], [4.476, 6.589, 22.897], [4.78, 0.074, 17.342], [5.906, 3.092, 21.356], [9.72, 3.096, 22.894], [7.28, 3.099, 22.824], [0.66, 10.097, 21.364], [9.722, 6.599, 22.888], [0.102, 3.213, 14.687], [0.606, 6.682, 19.267], [5.967, 8.731, 16.872], [6.666, 2.994, 19.264], [8.849, 5.432, 15.891], [1.213, 5.007, 18.378], [2.033, 6.599, 22.846], [4.477, 3.086, 22.892], [0.662, 3.098, 21.373], [6.782, 4.866, 18.523], [4.978, 4.641, 17.872], [10.046, 4.846, 21.078], [1.631, 2.486, 15.614], [2.069, 8.344, 20.884], [5.4, 10.229, 14.808], [2.314, 4.065, 16.625], [10.24, 4.923, 17.115], [7.317, 8.346, 20.879], [3.866, 5.412, 16.506], [10.044, 8.348, 21.072], [7.531, 8.575, 14.239], [2.072, 4.849, 20.891], [8.575, 8.347, 22.461], [3.325, 1.339, 22.469], [1.865, 1.336, 18.788], [8.567, 9.566, 18.352], [7.319, 4.854, 20.875], [7.556, 1.203, 18.81], [4.476, 10.089, 22.894], [0.961, 10.013, 13.924], [9.722, 10.097, 22.887], [8.572, 1.347, 22.458], [7.316, 1.347, 20.872], [9.646, 6.707, 14.539], [6.073, 6.663, 19.274], [10.045, 1.35, 21.074], [4.789, 1.34, 21.073], [6.078, 10.122, 19.109], [4.328, 1.828, 16.025], [4.794, 4.843, 21.082], [3.325, 8.339, 22.47], [6.508, 1.32, 17.128], [7.037, 8.211, 18.44], [8.572, 4.846, 22.461], [5.646, 8.254, 14.784], [5.907, 10.092, 21.362], [0.943, 10.105, 19.272], [7.827, 6.498, 17.375], [5.142, 2.628, 12.508], [2.069, 1.351, 20.884], [4.793, 8.34, 21.079], [1.04, 3.137, 19.187], [7.282, 6.598, 22.84], [8.303, 4.178, 14.235], [0.663, 6.597, 21.37], [5.912, 6.593, 21.367], [3.328, 4.84, 22.474], [7.534, 0.15, 14.247], [3.284, 9.289, 17.735], [0.388, 8.874, 17.128], [4.346, 6.903, 15.388], [6.816, 10.443, 12.374], [8.413, 6.809, 12.936], [8.726, 7.45, 10.315], [1.122, 1.087, 16.869], [3.748, 1.342, 18.491], [6.375, 4.014, 13.514], [9.407, 1.352, 18.114], [4.432, 1.25, 13.769], [9.819, 10.278, 17.267], [0.471, 8.184, 13.75], [7.298, 3.953, 16.733], [6.558, 2.094, 14.638], [3.327, 0.073, 12.528], [2.424, 1.767, 13.973], [3.704, 8.898, 11.822], [2.593, 6.433, 17.749], [5.004, 7.935, 12.782], [5.099, 4.155, 15.197], [5.864, 2.788, 16.01]]}, "structure_after_r2SCAN": {"cell_angstrom": [10.5, 10.5, 28.0], "elements": "Si O O Si O O O O O O O O O O Si O O O O Si O Si O Si O O O Si O O Si O Si Si O O O O O Si O O Si Si Si Si Si O O O O O O Si Si O O O Si Si Si Si O O O O O O Si Si O O O O Hf O O Hf Hf O O Hf O O O O O Hf Hf O O Hf Hf O O Hf O O O O O Hf O O O Hf Hf Hf O O Hf O O O Hf O O O O O O O O Hf O Hf Hf Hf Hf O O O O O O O O Hf Hf Hf Hf O O O O Mg Mg O O Mg O Mg V Mg O O O O Mg O O O V", "tags": "1001111100110100100000001010110110011001000101000001100100111100111110012212212222211111122211212111212122211212122211221122112121112212122211111111111111111111111", "positions_angstrom": [[4.582, 5.04, 9.475], [6.033, 1.217, 6.14], [3.886, 8.082, 8.456], [6.065, 6.836, 11.625], [0.968, 3.287, 10.134], [1.53, 5.7, 11.32], [10.381, 0.817, 9.404], [5.34, 9.418, 10.195], [4.447, 2.524, 7.866], [1.002, 2.716, 5.103], [6.664, 5.984, 12.912], [8.107, 10.017, 10.052], [8.086, 0.843, 7.826], [1.644, 7.869, 9.701], [3.244, 1.565, 8.396], [6.092, 9.52, 7.672], [9.544, 9.698, 15.474], [9.304, 9.105, 7.875], [6.905, 5.936, 5.868], [1.547, 9.244, 5.707], [5.449, 5.414, 8.119], [9.769, 4.477, 8.336], [0.288, 3.91, 7.236], [2.596, 6.413, 5.83], [9.547, 2.838, 11.758], [10.462, 9.365, 5.428], [7.262, 7.489, 10.812], [6.982, 0.121, 6.842], [7.125, 3.49, 11.278], [8.891, 5.384, 11.151], [2.14, 1.703, 5.718], [9.1, 1.136, 13.676], [5.755, 2.636, 10.972], [4.805, 9.402, 8.643], [7.857, 9.764, 5.774], [8.895, 3.504, 9.271], [2.081, 7.959, 12.381], [8.753, 5.523, 7.646], [1.642, 5.239, 5.232], [1.508, 4.806, 9.995], [5.622, 3.816, 5.967], [9.032, 7.354, 5.811], [8.516, 5.862, 6.082], [6.665, 10.317, 10.785], [4.952, 2.414, 6.316], [1.025, 1.654, 10.329], [9.152, 8.893, 6.239], [4.192, 6.049, 5.81], [2.104, 0.169, 5.166], [2.278, 7.878, 5.125], [9.487, 4.816, 5.22], [2.962, 4.937, 9.27], [2.585, 1.512, 9.84], [5.515, 5.344, 6.483], [2.284, 7.912, 8.207], [4.949, 3.574, 9.972], [2.138, 6.531, 7.385], [2.01, 1.713, 7.354], [9.062, 0.002, 8.837], [1.186, 7.317, 11.242], [2.031, 0.505, 13.031], [8.656, 3.852, 10.867], [3.814, 0.082, 8.234], [1.738, 9.137, 7.31], [0.246, 5.49, 9.161], [1.07, 1.079, 11.815], [4.982, 6.072, 10.651], [10.125, 7.658, 11.41], [9.37, 2.682, 13.372], [0.465, 4.179, 5.645], [3.65, 2.209, 5.368], [6.161, 1.276, 10.211], [7.722, 9.495, 22.328], [2.475, 2.484, 22.345], [2.247, 7.714, 18.058], [2.475, 9.488, 22.333], [4.918, 5.981, 22.394], [5.287, -0.566, 16.905], [6.347, 2.484, 20.853], [10.162, 2.488, 22.391], [7.722, 2.491, 22.321], [1.102, 9.489, 20.861], [10.164, 5.991, 22.385], [0.114, 3.162, 14.3], [0.987, 6.096, 18.766], [6.484, 8.05, 16.47], [7.046, 2.345, 18.719], [9.39, 4.823, 15.487], [1.762, 4.404, 18.079], [2.474, 5.991, 22.343], [4.918, 2.478, 22.389], [1.104, 2.49, 20.87], [7.33, 4.282, 18.133], [5.555, 4.104, 17.412], [10.487, 4.238, 20.576], [1.502, 2.353, 15.502], [2.511, 7.736, 20.381], [5.513, 9.722, 14.706], [2.835, 3.543, 16.353], [10.856, 4.114, 16.677], [7.759, 7.738, 20.376], [4.318, 4.928, 16.175], [10.485, 7.74, 20.57], [7.827, 8.317, 13.883], [2.514, 4.241, 20.388], [9.017, 7.739, 21.958], [3.766, 0.731, 21.966], [2.422, 0.708, 18.313], [9.157, 8.916, 17.948], [7.76, 4.246, 20.372], [7.982, 0.626, 18.273], [4.918, 9.481, 22.392], [1.234, 9.992, 13.934], [10.164, 9.489, 22.384], [9.014, 0.739, 21.955], [7.758, 0.739, 20.37], [9.969, 6.382, 14.397], [6.542, 6.074, 18.803], [10.486, 0.742, 20.571], [5.231, 0.732, 20.57], [6.591, 9.531, 18.612], [4.934, 1.493, 15.924], [5.236, 4.235, 20.578], [3.766, 7.731, 21.967], [7.22, 0.484, 16.399], [7.589, 7.58, 18.017], [9.014, 4.238, 21.958], [5.941, 7.751, 14.424], [6.348, 9.484, 20.859], [1.355, 9.513, 18.74], [8.429, 5.841, 17.064], [5.096, 2.603, 12.41], [2.51, 0.743, 20.382], [5.234, 7.732, 20.576], [1.534, 2.494, 18.737], [7.724, 5.99, 22.337], [8.368, 3.907, 13.832], [1.105, 5.989, 20.866], [6.353, 5.985, 20.864], [3.77, 4.232, 21.972], [7.731, -0.177, 14.275], [3.764, 8.684, 17.308], [1.004, 8.279, 16.53], [4.582, 6.459, 15.028], [6.781, 10.371, 12.357], [8.75, 6.76, 12.781], [8.927, 6.992, 10.036], [1.51, 0.66, 16.495], [4.298, 0.673, 18.113], [6.469, 4.007, 13.192], [9.832, 0.793, 17.643], [4.757, 1.022, 13.591], [10.356, 9.715, 16.911], [0.743, 8.194, 14.28], [7.882, 3.313, 16.372], [6.72, 1.751, 14.191], [3.474, 0.052, 12.438], [2.574, 1.783, 13.972], [3.702, 8.816, 11.798], [3.153, 5.864, 17.562], [5.177, 7.899, 12.493], [5.539, 3.842, 14.879], [6.29, 2.45, 15.667]]}, "run_times": ["melt and quench of 2 cells with the learned potential PET-MAD, 64 runs (163 atoms): 3,228 to 6,364 s each on 4 vCPUs (AMD EPYC, Intel Xeon).", "r²SCAN relaxation, 128 runs (163 atoms): 107 to 753 s each on 16 vCPUs (AMD EPYC, Intel Xeon).", "HSE06 single point, 4 runs (163 atoms): 547 to 902 s each on 16 vCPUs (AMD EPYC, Intel Xeon)."]}